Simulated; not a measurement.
{"formula": "Y2Mg3Au2", "space_group": "C2/m", "property": "plasma frequency and Fermi velocity", "method": {"name": "r²SCAN", "program": "The DFT code and BoltzTraP2 26.3.1", "known_error": "In our tests on 28 metals, its plasma frequencies missed the measured ones by 13% in the median and were mostly too high, most of all in the magnets Fe and FeSn, at 1.7 and 2.6 times the measured."}, "notes": ["BoltzTraP2 interpolated the bands from 404 irreducible k-points. The sums over the Fermi surface are at 300 K, without spin–orbit coupling. The plasma frequency is Drude's, unscreened. All electrons are taken to have one mean free path λ, which isn't calculated. Correlations that make electrons heavier are left out."], "values": {"plasma_frequency_eV": 3.93, "rms_fermi_velocity_1e5_m_per_s": 5.34, "resistivity_times_mean_free_path_1e-16_ohm_m2": 18.3, "lowest_plasma_frequency_eV": 2.33, "highest_plasma_frequency_eV": 4.89, "resistivity_times_mean_free_path_along_best_axis_1e-16_ohm_m2": 13.1, "resistivity_times_mean_free_path_along_worst_axis_1e-16_ohm_m2": 45.9}, "structure": {"cell": {"a": 10.082, "b": 4.558, "c": 7.399, "beta": 110.99}, "sites": [["Y", "4i", 0.3629, 0, 0.2111], ["Mg", "2a", 0, 0, 0], ["Mg", "4i", 0.1315, 0, 0.4365], ["Au", "4i", 0.3396, 0, 0.7927]], "relaxed_in": "r²SCAN", "starting_structure": "a calculated one from the Alexandria database"}, "ground_state": {"method": "r²SCAN", "program": "dft", "energy_above_hull_meV_per_atom": 22, "magnetic_order": "none"}, "notes_on_the_results": {"notes": ["The plasma frequency is 4.89 eV along b, 4.12 at 18° from [101] and 2.33 along [10−1], with a root mean square of 3.93. On their own k-mesh, these sums have 0.47 states per eV and atom at the Fermi level.", "The resistivity times λ is 13.1 × 10⁻¹⁶ Ω m² along b, 15.1 at 15° from [101] and 45.9 at 3° from [10−1], with a harmonic mean of 18.3."]}, "run_times": {"this_property": ["r²SCAN single point with band energies, 3 runs (7 atoms, 288 k-points): from 10 s (bands at 138 k-points) to 12 s (bands at 320 k-points) on 16 vCPUs (AMD EPYC), summing to 32 s.", "BoltzTraP2, band interpolation and Boltzmann transport, 2 runs (7 atoms): 3 s (4 bands, 138 irreducible k-points) and 4 s (5 bands, 404 irreducible k-points) on 4 vCPUs (AMD EPYC).", "Together these used 9.0 vCPU-minutes."]}}